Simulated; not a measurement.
{"formula": "Sr2CuGaO3S", "space_group": "P4/nmm", "property": "relaxed structure and formation energy", "method": {"name": "r²SCAN", "program": "dft", "known_error": "On oxides and halides in our tests, it missed measured formation enthalpies by 0.07 eV per atom and volumes by 1% on average. Its competing phases and elements may have used any of our builds. Put on one zero, their energies agreed within 0.13 meV per atom in nine of ten, but about one magnetic run in fifty ended in another state."}, "notes": ["A learned potential took the relaxation's first steps, and DFT finished it. No distortion of lower symmetry was looked for, except any that an order of spins or orbitals brings, so the crystal may be unstable against one.", "The hull is built from a list of measured and predicted phases of these elements, in the same method. Most of those were relaxed by a learned potential and then loosely by DFT, which in a few left the potential's cell as it was.", "In our tests the cohesive energies of 22 transition metals missed by 0.4 eV per atom on average, and a compound carries its elements' errors in proportion.", "A label such as Sr1 counts that element's sites, in the structure's order.", "Our list of phases has no other structure of this formula, so none was compared.", "r²SCAN puts Cu's and Ag's filled d levels too high, so such a compound's gap is typically 0.8 to 1.5 eV too narrow, and can close."], "structure": {"origin_choice": 2, "cell": {"a": 3.858, "c": 15.749}, "sites": [["Sr", "2c", 0.25, 0.25, 0.1843], ["Sr", "2c", 0.25, 0.25, 0.4133], ["Cu", "2a", 0.75, 0.25, 0], ["Ga", "2c", 0.25, 0.25, 0.6884], ["O", "2c", 0.25, 0.25, 0.5693], ["O", "4f", 0.75, 0.25, 0.2884], ["S", "2c", 0.25, 0.25, 0.9099]], "relaxed_in": "r²SCAN", "before_relaxation": {"source": "a calculated one from the Materials Project", "space_group": "P4/nmm", "origin_choice": 2, "cell": {"a": 3.903, "c": 15.838}, "sites": [["Sr", "2c", 0.25, 0.25, 0.1833], ["Sr", "2c", 0.25, 0.25, 0.4132], ["Cu", "2a", 0.75, 0.25, 0], ["Ga", "2c", 0.25, 0.25, 0.6888], ["O", "2c", 0.25, 0.25, 0.5689], ["O", "4f", 0.75, 0.25, 0.2872], ["S", "2c", 0.25, 0.25, 0.9103]]}}, "values": {"formation_energy_eV_per_atom": -2.211, "energy_above_hull_meV_per_atom": 15, "cohesive_energy_eV_per_atom": 4.94, "band_gap_eV": 1.19, "gap_is_direct": true, "least_direct_gap_eV": 1.19, "density_g_per_cm3": 5.5, "volume_Å3_per_atom": 14.65, "magnetic_order": "none", "dimensions_of_bonding": 3, "is_polar": false, "nearest_neighbours_Å": {"Ga–O": 1.88, "Cu–S": 2.39, "Sr–O": 2.46}, "neighbours": {"Sr1": "4 O at 2.53 Å and 4 S at 3.11 Å", "Sr2": "9 O (1 at 2.46, 4 at 2.74 and 4 at 2.76 Å)", "Cu": "4 S at 2.39 Å and 4 Cu at 2.73 Å [CuS₄ tetrahedron]", "Ga": "5 O (1 at 1.88 and 4 at 1.96 Å) [GaO₅ square pyramid]", "O1": "1 Ga at 1.88 Å and 5 Sr (1 at 2.46 and 4 at 2.74 Å)", "O2": "2 Ga at 1.96 Å (159° apart) and 4 Sr (2 at 2.53 and 2 at 2.76 Å)", "S": "4 Cu at 2.39 Å and 4 Sr at 3.11 Å"}, "shortest_distances_of_other_pairs_Å": {"Sr–Ga": 3.16, "Sr–Cu": 3.48, "Sr–Sr": 3.61, "Ga–Ga": 3.86}, "lowest_mixture_of_other_formulas": [{"formula": "Sr2Ga2O5", "space_group": "Pbca", "share_of_atoms": 0.562, "formation_energy_eV_per_atom": -2.596, "structure_is_from": "the Materials Project"}, {"formula": "SrS", "space_group": "Fm-3m", "share_of_atoms": 0.219, "formation_energy_eV_per_atom": -2.464, "structure_is_from": "the Materials Project"}, {"formula": "Cu", "share_of_atoms": 0.125}, {"formula": "SrSO4", "space_group": "Pnma", "share_of_atoms": 0.094, "formation_energy_eV_per_atom": -2.422, "structure_is_from": "the Materials Project"}], "energy_above_that_mixture_meV_per_atom": 15}, "measured": ["Measured: band gap 2.43 eV (powder, diffuse reflectance)."], "notes_on_the_results": {"notes": ["Through its 4 O and 4 S, Sr1 shares faces with 5 Sr, edges with 4 Cu and 4 Ga, and corners with 8 Sr and 8 Cu. Through its 9 O, Sr2 shares faces with 5 Sr and 4 Ga, edges with 4 Sr, and corners with 8 Sr and 1 Ga. Through its 4 S, Cu shares edges with 4 Sr and 4 Cu, and corners with 8 Sr and 4 Cu (Cu–S–Cu 107°). Through its 5 O, Ga shares faces with 4 Sr, edges with 4 Sr, and corners with 1 Sr and 4 Ga (Ga–O–Ga 159°).", "The formation energy is relative to fcc Sr (ferromagnetic in r²SCAN, unlike the real metal; the moments lower that metal by about 8 meV per Sr atom), fcc Cu, α-Ga, O₂ molecules and orthorhombic S₈.", "The relaxed crystal is itself among the listed phases, one from the Materials Project, and the Materials Project or the COD lists a sample in its space group.", "No moments survive from a start with parallel spins.", "The band gap is direct, at Γ. The valence bands are as high at Z, to within 0.01 eV."]}, "run_times": {"relaxation_and_ground_state": ["r²SCAN single point, 2 runs (16 atoms): 14 s (36 k-points, spin-polarised) and 15 s (196 k-points) on 4 vCPUs (AMD EPYC).", "r²SCAN relaxation (16 atoms, 36 k-points, 5 steps): 15 s on 4 vCPUs (AMD EPYC).", "r²SCAN single point with band energies, 2 runs (16 atoms, 36 k-points): 9 s (bands at 40 k-points) and 10 s (bands at 6 k-points) on 4 vCPUs (AMD EPYC).", "Together these used 4.2 vCPU-minutes."]}}